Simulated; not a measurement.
{"formula": "WMo3Se4S4", "space_group": "P3m1", "property": "relaxed structure and formation energy", "method": {"name": "r²SCAN+rVV10", "program": "dft", "known_error": "On layered crystals in our tests, it missed measured formation enthalpies by 0.08 eV per atom and volumes by 1.9% on average. Its competing phases and elements may have used any of our builds. Put on one zero, their energies agreed within 0.13 meV per atom in nine of ten, but about one magnetic run in fifty ended in another state."}, "notes": ["A learned potential took the relaxation's first steps, and DFT finished it. No distortion of lower symmetry was looked for, except any that an order of spins or orbitals brings, so the crystal may be unstable against one.", "The values with spin–orbit coupling rest on a further run, with no atom moved. All the others leave it out.", "The hull is built from a list of measured and predicted phases of these elements, in the same method. Most of those were relaxed by a learned potential and then loosely by DFT, which in a few left the potential's cell as it was.", "In our tests the cohesive energies of 22 transition metals missed by 0.4 eV per atom on average, and a compound carries its elements' errors in proportion.", "A label such as Mo1 counts that element's sites, in the structure's order.", "The formation energy is relative to bcc W, bcc Mo, trigonal Se and orthorhombic S₈."], "caution": "Some of these results are doubtful; see the notes after them.", "structure": {"cell": {"a": 3.235, "c": 25.587}, "sites": [["W", "1a", 0, 0, 0], ["Mo", "1a", 0, 0, 0.4911], ["Mo", "1b", "1/3", "2/3", 0.2416], ["Mo", "1b", "1/3", "2/3", 0.7497], ["Se", "1a", 0, 0, 0.6839], ["Se", "1a", 0, 0, 0.8154], ["Se", "1b", "1/3", "2/3", 0.4254], ["Se", "1b", "1/3", "2/3", 0.5569], ["S", "1a", 0, 0, 0.1815], ["S", "1a", 0, 0, 0.3017], ["S", "1b", "1/3", "2/3", 0.0602], ["S", "1b", "1/3", "2/3", 0.9397]], "relaxed_in": "r²SCAN+rVV10", "before_relaxation": {"source": "a calculated one from the Alexandria database", "space_group": "P3m1", "cell": {"a": 3.254, "c": 28.62}, "sites": [["W", "1a", 0, 0, 0], ["Mo", "1a", 0, 0, 0.4908], ["Mo", "1b", "1/3", "2/3", 0.2409], ["Mo", "1b", "1/3", "2/3", 0.7489], ["Se", "1a", 0, 0, 0.6896], ["Se", "1a", 0, 0, 0.8083], ["Se", "1b", "1/3", "2/3", 0.4314], ["Se", "1b", "1/3", "2/3", 0.5501], ["S", "1a", 0, 0, 0.1869], ["S", "1a", 0, 0, 0.2948], ["S", "1b", "1/3", "2/3", 0.0542], ["S", "1b", "1/3", "2/3", 0.9458]]}}, "values": {"formation_energy_eV_per_atom": -0.841, "energy_above_hull_meV_per_atom": 14, "cohesive_energy_eV_per_atom": 4.97, "band_gap_eV": 0.61, "gap_is_direct": false, "least_direct_gap_eV": 0.82, "density_g_per_cm3": 6.56, "volume_Å3_per_atom": 19.32, "magnetic_order": "none", "formation_energy_with_spin_orbit_eV_per_atom": -0.833, "band_gap_with_spin_orbit_eV": 0.59, "least_direct_gap_with_spin_orbit_eV": 0.75, "dimensions_of_bonding": 2, "is_polar": true, "nearest_neighbours_Å": {"Mo–S": 2.42, "W–S": 2.42, "Mo–Se": 2.51}, "neighbours": {"W": "6 S at 2.42 Å and 6 W at 3.23 Å [WS₆ trigonal prism]", "Mo1 and Mo3": "6 Se at 2.51 Å and 6 Mo at 3.23 Å [MoSe₆ trigonal prism]", "Mo2": "6 S at 2.42 Å and 6 Mo at 3.23 Å [MoS₆ trigonal prism]", "Se1, Se2, Se3 and Se4": "3 Mo at 2.51 Å", "S1 and S2": "3 Mo at 2.42 Å", "S3 and S4": "3 W at 2.42 Å"}, "lowest_mixture_of_other_formulas": [{"formula": "Mo3Se4S2", "space_group": "Cmcm", "share_of_atoms": 0.75, "formation_energy_eV_per_atom": -0.834, "structure_is_from": "our own calculations"}, {"formula": "WS2", "space_group": "P6_3/mmc", "share_of_atoms": 0.25, "formation_energy_eV_per_atom": -0.916, "structure_is_from": "the Materials Project"}], "energy_above_that_mixture_meV_per_atom": 14}, "notes_on_the_results": {"notes": ["With a gap as narrow as this crystal's, r²SCAN+rVV10 can put the wrong valley lowest, as it does in Ge.", "Through its 6 S, W shares edges with 6 W. Through their 6 Se, Mo1 and Mo3 each share edges with 6 Mo. Through its 6 S, Mo2 shares edges with 6 Mo.", "The strongest bonds, judged by their lengths, form layers, and the shortest contact between those is S–S at 3.62 Å.", "No moments survive from a start with parallel spins.", "The band gap is indirect, from Γ to K. The least direct gap lies at K.", "At its size, the gap in r²SCAN+rVV10 is typically 20 to 40% too narrow, by our tests, and can be under half the real one."]}, "run_times": {"relaxation_and_ground_state": ["The learned potential PET-MAD, first guess at the structure, which DFT may not use (12 atoms): 9 s on 4 vCPUs (Intel Xeon).", "r²SCAN+rVV10 single point, 3 runs (12 atoms): from 10 s (64 k-points) to 25 s (288 k-points) on 4 vCPUs (AMD EPYC), summing to 56 s.", "r²SCAN+rVV10 relaxation (12 atoms, 49 k-points, 7 steps): 24 s on 4 vCPUs (AMD EPYC).", "r²SCAN+rVV10 relaxation, 2 runs (12 atoms): 10 s (225 k-points, 2 steps) and 12 s (144 k-points, 4 steps) on 16 vCPUs (AMD EPYC).", "r²SCAN+rVV10 single point with band energies, 2 runs (12 atoms, 144 k-points): 9 s (bands at 38 k-points) and 23 s (bands at 122 k-points) on 16 vCPUs (AMD EPYC).", "r²SCAN+rVV10 single point with band energies (12 atoms, 144 k-points, bands at 21 k-points): 27 s on 4 vCPUs (AMD EPYC).", "r²SCAN+rVV10+SOC single point with band energies (12 atoms, 64 k-points, bands at 9 k-points): 13 s on 16 vCPUs (AMD EPYC).", "Together these used 26 vCPU-minutes."]}}